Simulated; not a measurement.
{"formula": "ScPtGe", "space_group": "Pnma", "property": "phonon-limited electrical resistivity", "method": {"name": "Harmonic phonons and their coupling to the electrons by linear response in r²SCAN, without spin–orbit coupling, and then the Boltzmann equation, whose result our own script scales to the converged plasma energy", "program": "dft", "known_error": "In our tests it gave 0.35 to 1.6 times the measured resistivities of 37 compounds, and typically 0.85 times."}, "notes": ["The mesh of phonons stands for a supercell 11 Å wide. The electrons' smearing of 0.4 eV, with which the phonons were calculated, can hide a weak charge-density wave. For the sums over the Fermi surface, the phonons and their coupling were interpolated onto a much denser mesh.", "The resistivity that is given without an axis is the inverse of the conductivity's mean over directions, the mean free path is a mean too, and the plasma energy a root mean square.", "The mean free path isn't scaled to the converged plasma energy, and its convergence with the mesh for the Fermi surface wasn't checked. With an eighth of the points on the mesh for the Fermi surface, the resistivity comes out within 1%, and the wire's differs by under 1%. The full mesh's density of states is within 3% of the converged one. The phonons' own mesh wasn't refined. At q = (0, 0, 0.5), q = (0, 0.5, 0.5), q = (0.5, 0, 0.5) and q = (0.5, 0.5, 0.5) in the reciprocal axes of the cell that is given, where a distortion would double the primitive cell, the phonons are merely interpolated, so an instability there could be missed.", "Spin–orbit coupling is left out, which may matter with Pt.", "In our tests on 20 superconductors, λ in r²SCAN was typically 1.5 times the value inferred from experiment."], "caution": "The crystal's structure or ground state is in some doubt; see the notes after the results.", "values": {"resistivity_300K_microohm_cm": 33, "resistivity_by_axis_300K_microohm_cm": {"a": 44, "b": 22, "c": 44}, "resistivity_rise_300K_percent_per_K": 0.36, "resistivity_77K_microohm_cm": 5.7, "resistivity_of_8nm_wire_along_best_of_three_axes_300K_microohm_cm": 34, "current_weighted_mean_free_path_300K_nm": 6.4, "drude_lifetime_300K_fs": 9.4, "electronic_thermal_conductivity_by_wiedemann_franz_300K_W_per_m_K": 23, "plasma_energy_eV": 4.0, "plasma_energy_by_axis_eV": {"a": 3.5, "b": 4.9, "c": 3.4}, "root_mean_square_fermi_speed_1e6_m_per_s": 0.54, "states_of_both_spins_at_fermi_level_per_eV_per_atom": 0.36, "electron_phonon_coupling_lambda": 0.46, "transport_electron_phonon_coupling": 0.46, "phonon_energy_below_which_half_of_the_transport_coupling_lies_meV": 14, "phonon_energy_below_which_half_of_the_resistivity_at_77K_lies_meV": 11}, "structure": {"cell": {"a": 6.64, "b": 4.219, "c": 7.435}, "sites": [["Sc", "4c", 0.0016, 0.25, 0.2038], ["Pt", "4c", 0.2943, 0.25, 0.9167], ["Ge", "4c", 0.1943, 0.25, 0.5927]], "relaxed_in": "r²SCAN", "starting_structure": "a calculated one from the Materials Project"}, "ground_state": {"method": "r²SCAN", "program": "dft", "energy_above_hull_meV_per_atom": 0, "magnetic_order": "none"}, "notes_on_the_results": {"notes": ["In μΩ cm, the resistivity is 1207 times the transport coupling, λ_tr, over the square of the plasma energy in eV, times 0.97 for how fully 300 K excites the phonons, and times 0.97 for the rest: the current favours the states that scatter least, and the bands change within kT of the Fermi level. The rise with temperature and the value at 77 K are by Ziman's formula, which at 77 K lay 10 to 80% above the full Boltzmann equation in our tests.", "The wire is a square one along b, the best of three directions at right angles, whose walls scatter every electron diffusely. Wires in other directions may differ: in our two tests on cubic metals, they gave up to 7% more in NiAl, and about twice as much in ReO₃.", "The remaining notes are on the crystal's structure and ground state.", "Learned potentials relaxed some other structures of this formula and put them higher, and DFT didn't calculate them, so one may still be lower."]}, "run_times": {"this_property": ["r²SCAN single point (12 atoms, 54 k-points): 11 s on 4 vCPUs (Intel Xeon).", "r²SCAN single point (12 atoms, 432 k-points): 17 s on 16 vCPUs (Intel Xeon).", "r²SCAN relaxation (12 atoms, 200 k-points, 3 steps): 15 s on 16 vCPUs (Intel Xeon).", "r²SCAN DFPT electron–phonon coupling with its ground state, Boltzmann resistivity and Eliashberg equations (12 atoms, 216 k-points, 8-point q-mesh, 4,096-point fine k- and q-mesh): 61 min on 60 vCPUs (Intel Xeon).", "Together these used 61 vCPU-hours."]}}